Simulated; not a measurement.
{"formula": "SrNi2Fe2O7", "space_group": "I4/mmm", "property": "Bader charges", "method": {"name": "r²SCAN+U (U = 2.4 eV on Ni and 2.5 eV on Fe), with Bader's analysis of the density", "program": "our DFT code", "known_error": "In our tests on over 100 crystals, our DFT code's and VASP's mean charges of an element differed by 0.01 e in the median, and by about 0.3 e at most, in perchlorates, where our DFT code's match a calculation with all the electrons."}, "notes": ["Sites are numbered by element in the order of the structure's list, and are given only where an element's atoms differ by 0.05 e or more.", "A Bader charge is not an oxidation state: in a salt it's usually smaller, and in an alloy it also counts how the atoms share the space.", "Our own script averages the atoms' charges, and gives any maximum of the density on a bond between two like atoms of a non-metal or metalloid to those atoms.", "Electrons between the atoms, as in an electride, count as an atom's unless the density has a maximum there.", "The remaining notes are on the crystal's structure and ground state.", "r²SCAN+U can choose the wrong magnetic order, or give one to a crystal that really has none."], "caution": "The crystal's structure or ground state is in some doubt; see the notes after the results.", "values": {"mean_charges_e": {"Sr": 1.66, "Ni": 1.37, "Fe": 1.94, "O": -1.18}, "charges_of_unlike_sites_e": {"O1": -1.22, "O2": -1.16, "O3": -1.18}, "mean_basin_volumes_Å3": {"Sr": 16.2, "Ni": 7.8, "Fe": 7.0, "O": 11.7}}, "structure": {"cell": {"a": 4.025, "c": 15.767}, "sites": [["Sr", "2a", 0, 0, 0], ["Ni", "4d", 0, 0.5, 0.25], ["Fe", "4e", 0, 0, 0.3832], ["O", "2b", 0, 0, 0.5], ["O", "4e", 0, 0, 0.2601], ["O", "8g", 0, 0.5, 0.1229]], "relaxed_in": "r²SCAN+U (U = 2.4 eV on Ni and 2.5 eV on Fe)", "starting_structure": "a calculated one from the Alexandria database"}, "ground_state": {"method": "r²SCAN+U", "program": "our DFT code", "energy_above_hull_meV_per_atom": 90, "magnetic_order": "antiferromagnetic"}, "notes_on_the_results": {"notes": ["The remaining notes are on the crystal's structure and ground state.", "In its magnetic order, a distortion strains the crystal by up to 2.6% and shifts atoms by up to 0.06 Å, which is averaged out in the structure that is given.", "The crystal comes out as a metal with its U, which suits insulators: a U favours moments, and an order of charges or orbitals that would open a gap can be missed."]}, "run_times": {"this_property": ["Our DFT code, r²SCAN+U single point with Bader charges (24 atoms, 400 k-points, spin-polarised): 2.1 min on 16 vCPUs (AMD EPYC)."]}}